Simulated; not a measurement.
{"fragment": "CH3N(CH2)CH2CHN(CH3)CH3", "formula": "C6H14N2", "face": "CoSi(100)", "about": "Part of a network of reactions for the thermal atomic layer deposition of CoSi on itself. The slab was cut from the crystal at rev-vdW-DF2's lattice (a = 4.419 Å), and is 7.5 Å thick, with its lowest 50% of atoms held and Co and Si outermost. In rev-vdW-DF2 it had the lowest surface energy, by only 1 to 3%, of 29 endings of 6 low-index faces that aren't polar, each in its smallest cell, at chemical potentials midway between those of the film's equilibria with its two neighbouring solids. In rev-vdW-DF2's tests of this slab with Cl, CO and an adatom, a finer k-mesh than the energies' moved an energy of adsorption by up to 0.008 eV (0.5%), a wider cell (where the site was the same) by 0.005 eV (0.3%), and more held layers by 0.01 eV (0.7%), where the percentages are of those energies' mean size. The clean slab has no moment in rev-vdW-DF2, but r²SCAN+rVV10 has a magnetic state that is 20 meV an atom lower, which isn't used.", "method": "Plane-wave PAW DFT. rev-vdW-DF2 made the structures and vibrations, from starts that learned potentials proposed, and r²SCAN+rVV10, optB88-vdW and RPBE are single points on those structures. optB88-vdW is close kin to rev-vdW-DF2, so their agreement shows little, and RPBE has no dispersion, so it binds large fragments too weakly. A star marks what is adsorbed. Each fragment is alone in its cell on a clean face, where a film that grows is crowded and rough. Energies are electronic, with no zero-point energy unless they say so. The slab is Co48Si48, with its lowest 48 atoms held, in a cell of 1.17 nm² by 25 Å, with a dipole correction. Its k-mesh is 2×2 shifted for structures and 3×3 for energies, which are extrapolated from a Gaussian smearing of 0.2 eV. Each energy had a search for lower electronic states. rev-vdW-DF2's also tested for a magnet, and the other methods have spin only where it found one. Free molecules and solids were relaxed in rev-vdW-DF2 too, in cells and meshes of their own, and each method has one cutoff for them and the slab. Atoms count as bonded within 1.22 times the sum of their covalent radii plus 0.1 Å, and hollows of different stacking aren't told apart. Wavenumbers are with the slab held still, so by the reduced mass the stretch of a bond to one of its atoms is too low, by up to about half where that atom is much the lighter.", "search": "The learned potential PET-MAD relaxed 112 starts, which were made by docking it at random sites. It then tried 96 changes to the lowest. Another learned potential relaxed 144 more starts. DFT relaxed 5 of the proposed structures.", "known_errors": ["Against 9 binding energies of H, O and small molecules on Ru, Rh and Ir, derived from measurements, the mean absolute error was 0.33 eV (29% of the mean size) in rev-vdW-DF2, 0.49 (43%) in r²SCAN+rVV10, 0.33 (29%) in optB88-vdW and 0.29 (25%) in RPBE. In rev-vdW-DF2, all of them were too strong. RPBE's error is mostly that of NH₃ and two alkanes, which it binds too weakly or not at all. In rev-vdW-DF2, 7 differences between them of over 0.2 eV (0.61 on average) were 25% off, and 100% had the right sign. So rev-vdW-DF2 missed our pass mark (0.2 eV and 25%, with differences under 50% off and 85% right in sign). Trends between faces are barely tested. No measured case had a halogen, a precursor or a large ligand, or was on Mo or a compound.", "A random 75 early fragments were searched again, about three times as hard and from another seed. In rev-vdW-DF2 that found a state over 0.1 eV lower (3% of a mean formation energy) in 6 of them, by at most 0.8 eV. The larger ones among them had had about 50 to 65 starts on PET-MAD, where later ones have 112."], "first_starts_that_became_something_else_on_PET-MAD": {"CH3N(CH3)CHCH2* + CH3NCH2*": 1, "cyclo[CH(N(CH3)2)CH2N(CH3)CH2]*": 1}, "formation_energy_eV": {"reaction": "6 CH4(g) + 2 NH3(g) → CH3N(CH2)CH2CHN(CH3)CH3* + 8 H2(g)", "rev-vdW-DF2": 4.57, "r²SCAN+rVV10": 5.11, "optB88-vdW": 4.51, "RPBE": 7.88, "range": "3.37 eV, 61% of their mean size (0.60 eV without RPBE)", "signs": "agree"}, "in_rev-vdW-DF2": {"bonded": "C to 1 Co; N to 1 Co (×2); C to 1 Si", "bonds_to_the_slab_Å": {"C1–Co(s)": [1.97], "N4–Co(s)": [2.03], "C12–Si(s)": [1.95], "N14–Co(s)": [2.07]}, "own_bonds_Å": {"C1–N4": 1.41, "N4–C5": 1.47, "N4–C9": 1.48, "C9–C12": 1.52, "C12–N14": 1.52, "N14–C15": 1.48, "N14–C19": 1.48}, "bader_charge_e": -0.52, "bader_charges_e": {"C1": 0.21, "N4": -1.02, "C5": 0.31, "C9": 0.31, "C12": -0.29, "N14": -0.91, "C15": 0.3, "C19": 0.29}, "work_function_eV": {"clean": 4.79, "with_it": 3.38}, "d_band_centre_of_the_bonded_atoms_when_clean_eV": -1.05, "largest_move_of_a_slab_atom_Å": 0.28, "poses_and_their_eV_above_it_on_the_structures_mesh": [["C to 1 Co; N to 1 Co (×2); C to 1 Si", 0.0], ["C to 1 Co; N to 1 Co (×2); C to 1 Si", 0.05], ["C to 1 Co; N to 1 Co (×2); C to 1 Si", 0.16], ["C to 1 Co (×2); N to 1 Si (×2)", 0.31], ["C to 1 Co (×2); N to 1 Si; N to 1 Co", 0.39]], "structure_Å": "C1 0.00 0.00 1.90; H2 -0.84 0.62 2.24; H3 0.99 0.43 2.11; N4 -0.12 -1.38 2.16; C5 -1.34 -1.86 2.83; H6 -1.54 -2.90 2.56; H7 -2.20 -1.25 2.51; H8 -1.22 -1.78 3.93; C9 1.11 -2.07 2.60; H10 1.12 -2.08 3.71; H11 1.95 -1.46 2.24; C12 1.16 -3.45 1.97; H13 0.41 -4.12 2.43; N14 2.51 -4.15 2.04; C15 2.34 -5.43 2.76; H16 2.00 -5.25 3.79; H17 1.60 -6.05 2.23; H18 3.30 -5.97 2.78; C19 3.58 -3.39 2.73; H20 3.33 -3.22 3.80; H21 4.50 -3.98 2.67; H22 3.77 -2.43 2.23; Co(s) -0.20 -0.94 0.18; Si(s) 0.86 -3.24 0.06; Co(s) 3.03 -4.32 0.04"}, "run_times": ["a search for a fragment's poses with the learned potential PET-MAD (118 atoms): 1,186 s on 16 vCPUs (AMD EPYC).", "relaxations with a learned potential, and not DFT (118 atoms): 29 s on one shared H100.", "rev-vdW-DF2 relaxation of a slab, 6 runs (96 to 118 atoms): 26 to 297 s each on 16 vCPUs (AMD EPYC, Intel Xeon).", "rev-vdW-DF2 single point on a slab, with a search for lower electronic states, 3 runs (96 to 118 atoms): 18 to 729 s each on 16 vCPUs (AMD EPYC).", "r²SCAN+rVV10 single point on a slab, with a search for lower electronic states, 2 runs (96 to 118 atoms): 173 to 204 s each on 16 vCPUs (AMD EPYC).", "optB88-vdW single point on a slab, with a search for lower electronic states, 2 runs (96 to 118 atoms): 42 to 86 s each on 16 vCPUs (AMD EPYC).", "RPBE single point on a slab, with a search for lower electronic states, 2 runs (96 to 118 atoms): 36 to 68 s each on 16 vCPUs (AMD EPYC).", "rev-vdW-DF2 force constants of an adsorbate by finite differences in the DFT code, 4 runs (118 atoms): 680 to 1,246 s each on 16 vCPUs (AMD EPYC)."]}